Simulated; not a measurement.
{"formula": "La2Ni3Ge5", "space_group": "Ibam", "property": "plasma frequency and Fermi velocity", "method": {"name": "r²SCAN", "program": "The DFT code and BoltzTraP2 26.3.1", "known_error": "In our tests on 28 metals, its plasma frequencies missed the measured ones by 13% in the median and were mostly too high, most of all in the magnets Fe and FeSn, at 1.7 and 2.6 times the measured."}, "notes": ["BoltzTraP2 interpolated the bands from 1976 irreducible k-points. The sums over the Fermi surface are at 300 K, without spin–orbit coupling. The plasma frequency is Drude's, unscreened. All electrons are taken to have one mean free path λ, which isn't calculated. Correlations that make electrons heavier are left out."], "values": {"plasma_frequency_eV": 3.18, "rms_fermi_velocity_1e5_m_per_s": 4.47, "resistivity_times_mean_free_path_1e-16_ohm_m2": 23.4, "lowest_plasma_frequency_eV": 2.33, "highest_plasma_frequency_eV": 3.75, "resistivity_times_mean_free_path_along_best_axis_1e-16_ohm_m2": 17.2, "resistivity_times_mean_free_path_along_worst_axis_1e-16_ohm_m2": 39.4}, "structure": {"cell": {"a": 9.837, "b": 11.934, "c": 6.013}, "sites": [["La", "8j", 0.241, 0.3694, 0], ["Ni", "4a", 0, 0, 0.25], ["Ni", "8j", 0.1113, 0.6321, 0], ["Ge", "4b", 0.5, 0, 0.25], ["Ge", "8g", 0, 0.2419, 0.25], ["Ge", "8j", 0.1472, 0.105, 0]], "relaxed_in": "r²SCAN", "starting_structure": "a calculated one from the Open Quantum Materials Database"}, "ground_state": {"method": "r²SCAN", "program": "dft", "energy_above_hull_meV_per_atom": 10, "magnetic_order": "none"}, "notes_on_the_results": {"notes": ["The plasma frequency is 3.75 eV along b, 3.31 along c and 2.33 along a, with a root mean square of 3.18. On their own k-mesh, these sums have 0.34 states per eV and atom at the Fermi level.", "The resistivity times λ is 17.2 × 10⁻¹⁶ Ω m² along b, 22.4 along c and 39.4 along a, with a harmonic mean of 23.4."]}, "run_times": {"this_property": ["r²SCAN single point with band energies, 11 runs (20 atoms, 144 k-points): from 24 s (bands at 51 k-points) to 2.8 min (bands at 320 k-points) on 16 vCPUs, summing to 17 min.", "BoltzTraP2, band interpolation and Boltzmann transport, 5 runs (20 atoms, 6 bands): from 3 s (51 irreducible k-points) to 19 s (1,976 irreducible k-points) on 4 vCPUs (Intel Xeon), summing to 33 s.", "Together these used 4.5 vCPU-hours."]}}